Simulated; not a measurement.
{"formula": "SrCaAuBi", "space_group": "F-43m", "property": "lattice thermal conductivity", "of": {"temperature_K": 300}, "method": {"name": "the phonons' Boltzmann equation with three-phonon, four-phonon and isotope scattering, and wave-like tunnelling between branches, on forces from r²SCAN+rVV10", "program": "The DFT code, phono3py 4.13 and FourPhonon 1.3, with our own scripts for the force constants", "known_error": "In our tests near 300 K, some in PBEsol, crystals that were too anharmonic for this method or had imaginary modes came out at 0.3 to 4 times the measured value."}, "notes": ["Sr and Ca are ordered here on sites with like surroundings, over which a real sample may mix them at random. The conductivity is the ordered model's. Scattering by disorder is left out, so the disordered alloy's may be several times lower, above all where it mixes unlike masses.", "Wavevectors q are in the reciprocal axes of the conventional cell.", "The vibrations are calculated without spin–orbit coupling, which can shift them with such heavy atoms.", "The remaining notes are on the crystal's structure and ground state.", "The ground state's two gaps alone don't show whether spin–orbit coupling has inverted the bands.", "Without spin–orbit coupling, the gap in r²SCAN+rVV10 of a compound of Pb, Bi or Po can be far wider than the real one, as it is in PbTe and Bi₂Te₃.", "With spin–orbit coupling a gap in r²SCAN+rVV10 is usually too narrow, unless the bands are inverted, so it needn't be nearer the real one than the gap without."], "caution": "Some of these results are doubtful; see the notes after them.", "structure": {"cell": {"a": 7.726}, "sites": [["Sr", "4a", 0, 0, 0], ["Ca", "4b", 0.5, 0.5, 0.5], ["Au", "4c", 0.25, 0.25, 0.25], ["Bi", "4d", 0.75, 0.75, 0.75]], "relaxed_in": "r²SCAN+rVV10", "starting_structure": "a calculated one from the Alexandria database"}, "values": {"conductivity_W_per_m_K": null}, "ground_state": {"method": "r²SCAN+rVV10", "program": "dft", "energy_above_hull_meV_per_atom": 54, "magnetic_order": "none"}, "notes_on_the_results": {"notes": ["The conductivity isn't settled, since at 300 K the calculated widths of its phonons are on average 16.0% of their frequencies, counting none as over 100%, and we trust this perturbation theory only up to 8%. Without four-phonon scattering, whose calculated rates are unsure once they are so high, the mean width would be 4.3%. The fitted force constants give no imaginary phonon.", "The solution itself came to 0.47 W/(m K), as a mean over directions. That and the figures below may be far off, and count as no values. In our tests, crystals that were too anharmonic mostly came out at 0.4 to 0.9 times their measured conductivities, but CuI at 4 times. The force constants were fitted to the forces in 84 randomly displaced supercells, with Born charges found by perturbation theory with r²SCAN.", "The heat capacity is 1.41 MJ/(m³ K). In displacements as large as classical thermal motion's, the cubic forces are 24% of the harmonic ones. The strongest bonds set that figure, which says little of a loosely held atom. Over all the modes, most of which carry little heat, the phonons' widths are on average 16.0% of their frequencies, and would be 4.3% without four-phonon scattering. Four-phonon collisions make 36% of the scattering of those that carry the heat.", "Half of the heat is carried by phonons below 74 cm⁻¹, and nine tenths below 157, in a spectrum that reaches 188. Half is carried by free paths of over 1.6 nm, in modes that hold 7.0% of the heat capacity. Half is carried by phonons that are faster than 1.4 km/s, and half by those that live longer than 1.1 ps. These medians follow whichever modes still carry the heat, so more scattering can raise them.", "By frequency, in steps of 20 cm⁻¹ from zero, the shares of the heat are 27, 3, 10, 10, 4, 26, 2, 9 and 7%. By branch, counted from the lowest at each wavevector, the first 6 carry 12, 13, 5, 3, 5 and 12%, and the other 6 together 49%.", "These are the 8 modes with the largest shares of the heat on this mesh of 3,375 wavevectors, each with its number of equivalent wavevectors, its frequency, speed and lifetime, and their joint share: branch 2 at q = (1/15, 1/15, 1/15), ×8, 9 cm⁻¹, 1.7 km/s, 44 ps, 5.6%; branch 1 at q = (1/15, 1/15, 1/15), ×8, 9 cm⁻¹, 1.7 km/s, 44 ps, 5.6%; branch 3 at q = (1/15, 1/15, 1/15), ×8, 14 cm⁻¹, 2.6 km/s, 10 ps, 3.0%; branch 2 at q = (2/15, 2/15, 0), ×12, 15 cm⁻¹, 1.6 km/s, 19 ps, 2.4%; branch 1 at q = (1/5, 1/15, 1/15), ×24, 14 cm⁻¹, 1.4 km/s, 11 ps, 1.8%; branch 2 at q = (1/5, 1/15, 1/15), ×24, 15 cm⁻¹, 1.4 km/s, 9.6 ps, 1.8%; branch 3 at q = (2/15, 0, 0), ×6, 18 cm⁻¹, 2.7 km/s, 6.2 ps, 1.4%; branch 1 at q = (2/15, 2/15, 0), ×12, 11 cm⁻¹, 1.3 km/s, 15 ps, 1.2%. The modes nearest Γ also stand for the longer waves that the mesh misses, so their shares, and those of the lowest frequencies, depend on the mesh. The four-phonon rates are sampled at random, so the lifetime and share of a mode that is scattered mostly that way can be far off.", "It would be 63% higher without four-phonon scattering, the same with one isotope of each element, and the same by relaxation times, which treat every collision as resisting the flow. Tunnelling between modes gives 24% of it, or 0.11 W/(m K), which is left out of the shares of the heat above. Our own correction for the longest sound waves, which phono3py's mesh samples poorly, gives 6% of the conductivity. In grains of 100 nm, whose walls scatter every phonon, it is 0.43 W/(m K), or 91% as much. That includes 0.11 W/(m K) of tunnelling, which was calculated again with the walls' scattering added to the modes' widths. Of the heat in those grains, tunnelling aside, half is carried below 99 cm⁻¹ and nine tenths below 159, and the lowest three branches carry 24%. Tunnelling isn't calculated again for the mean values without four-phonon scattering and with one isotope of each element, but is held at 0.11 W/(m K).", "By the fitted force constants, the lowest optical mode at Γ is 41 cm⁻¹, with 63% of its kinetic energy on Au and 28% on Bi; and the lowest mode of the waves that double the cell, at L, is 28 cm⁻¹, moving the atoms mostly across the wavevector, with 95% of its kinetic energy on Au. Under 40 cm⁻¹ the fit can be off by tens of cm⁻¹, and can hide a weak instability. A mode can be low because its atoms are heavy, so these shares needn't show which atom is held most loosely.", "At 300 K its phonons are strongly damped. Heat then also shifts their frequencies, which is left out, and can change the value by a third or more.", "A separate calculation of its harmonic spectrum, by frozen waves, found no imaginary mode at its own wavevectors."]}, "run_times": {"this_property": ["Drawing of randomly displaced supercells: 1 s on 4 vCPUs (Intel Xeon).", "r²SCAN+rVV10 single point, 88 runs: from 7 s (20 atoms, 25 k-points) to 49 s (32 atoms, 30 k-points) on 16 vCPUs (AMD EPYC), summing to 30 min.", "r²SCAN DFPT permittivity and Born charges with their ground state (4 atoms, 7×7×7 k-mesh, 11×11×11 k-mesh for the density and further k-points of its own for the field's response): 2.1 min on 4 vCPUs (AMD EPYC).", "phono3py and FourPhonon, phonon Boltzmann transport with three-phonon scattering and randomly sampled four-phonon processes, after a fit of force constants to given forces (4 atoms, 3,375 three-phonon q-points): 2.9 min on 16 vCPUs (AMD EPYC).", "Together these used 8.9 vCPU-hours."]}}